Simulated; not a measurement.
{"formula": "La3HfSb5", "space_group": "P6_3/mcm", "property": "core-level shift in X-ray photoemission", "of": {"line": "La 3d", "reference": "fcc lanthanum, in space group 225"}, "method": {"name": "r²SCAN without spin–orbit coupling, with a core electron lifted to the Fermi level on one atom in a supercell of 36 atoms, and the valence electrons relaxed (ΔSCF). Our own script subtracts the reference crystal's result", "program": "VASP 6.6.1", "known_error": "We have set no line of La against a measurement, and it may miss by more than other elements' did. In our tests on 43 lines of metals it missed the measured shifts by 0.3 eV on average, and Pd's and Pt's in intermetallics were about 0.6 too high."}, "notes": ["A real line of La is often split, since a hole can change the filling of the f shell or couple to it, and this gives only one energy for it. The shell needn't screen the hole here as it does in the reference, which can itself shift the line by 1 eV or more. In our tests, a second code's shift was 0.7 eV lower than VASP's for La in LaN, and 1.2 for Ce in CeO₂.", "A positive shift is a higher binding energy than the reference's. The initial-state part is from the level's depth in the ground state, and the screening part is positive where the hole is screened less well than in the reference. Satellites, vibrations and surfaces are left out.", "The level's depth is from the crystal's own cell, and the screening part from two runs of the supercell with the same settings, with the hole and without. There the hole's atom is a species of its own, and the others may have softer PAW files.", "The reference was calculated at its structure as relaxed in r²SCAN."], "structure": {"cell": {"a": 9.622, "c": 6.354}, "sites": [["La", "6g", 0.3825, 0, 0.25], ["Hf", "2b", 0, 0, 0], ["Sb", "4d", "1/3", "2/3", 0], ["Sb", "6g", 0.7437, 0, 0.25]], "relaxed_in": "r²SCAN+rVV10", "starting_structure": "a calculated one from the Materials Project"}, "values": {"binding_energy_shift_eV": 0.19, "initial_state_part_eV": -0.03, "screening_part_eV": 0.23, "counted_from": "the Fermi level", "reference_counted_from": "the Fermi level"}, "ground_state": {"method": "r²SCAN+rVV10", "program": "our DFT code", "energy_above_hull_meV_per_atom": 0, "magnetic_order": "none"}, "notes_on_the_results": {"notes": ["Only the shift is given, since we have no measured line of the reference to set a scale."]}, "run_times": {"this_property": ["VASP, r²SCAN ground state with its core levels, 2 runs: 25 s (1 atom, 18×18×18 k-mesh) and 15 min (18 atoms, 200 k-points) on 16 vCPUs (AMD EPYC).", "VASP, r²SCAN ΔSCF core-level binding energy from a ground state and a core-hole run, 2 runs: 32 min (27 atoms, 3×3×3 k-mesh) and 2.7 h (36 atoms, 48 k-points) on 16 vCPUs (AMD EPYC).", "Together these used 56 vCPU-hours.", "Its runs, timed or not, include those on its reference."]}}